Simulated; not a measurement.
{"formula": "YbCl2", "space_group": "Pbca", "property": "relaxed structure and ground state", "method": {"name": "r²SCAN+D3", "program": "dft", "in_general": "The crystal is relaxed with density functional theory in a plane-wave PAW code, using r²SCAN+D3, with spin. That is r²SCAN, a meta-GGA functional, with the D3(BJ) correction for dispersion forces. DFT starts from a learned potential's guess (PET-MAD or PET-OMat) where that lies near the starting structure, and from the starting structure too where the guess goes far. A few collinear magnetic orders are tried wherever a moment survives, and the relaxation keeps the starting symmetry unless such an order lowers it. All this is at 0 K, for perfectly ordered crystals, without zero-point energy, spin–orbit coupling or a Hubbard U. D3 adds an attraction between pairs of atoms, whose strength goes by their elements and their numbers of neighbours. It is used with Becke–Johnson damping and without its three-body term. D4 has one, but its pair terms differ too, since they depend on charges and have other fitted numbers. In the binding between layers, chains or molecules, that difference outweighed the triples in about half of 38 crystals that we compared. For some elements the pairs' strength can change abruptly with the number of neighbours, which put steps of up to 75 meV per atom in the energies of their measured crystals as we scaled the cells. Such steps turned up with Cr, Mn, Fe, Co, Ni, Ge, Mo, Tc, Ru, Pd, In, Sn, W, Re, Tl and Pb, though seldom with some of them.", "caveats": ["r²SCAN binds trivalent Yb too weakly, by about 0.6 eV for each Yb atom beyond its usual error, and divalent YbCl₂ by 0.4, in our tests against measurement."]}, "notes": ["r²SCAN binds trivalent Yb too weakly, by about 0.6 eV for each Yb atom beyond its usual error, and divalent YbCl₂ by 0.4, in our tests against measurement."], "caution": "Some of these results are doubtful; see the notes after them.", "structure": {"cell": {"a": 6.597, "b": 12.859, "c": 6.868}, "sites": [["Yb", "8c", 0.2287, 0.1109, 0.0476], ["Cl", "8c", 0.0037, 0.032, 0.7343], ["Cl", "8c", 0.1534, 0.7045, 0.3889]], "relaxed_in": "r²SCAN+D3", "starting_structure": "a calculated one from the Materials Project", "before_relaxation": {"space_group": "Pbca", "cell": {"a": 6.635, "b": 13.047, "c": 6.851}, "sites": [["Yb", "8c", 0.2323, 0.1123, 0.0446], ["Cl", "8c", 0.0001, 0.0276, 0.7378], ["Cl", "8c", 0.1372, 0.7086, 0.379]]}}, "values": {"volume_Å3_per_atom": 24.28, "density_g_per_cm3": 5.56, "formation_energy_eV_per_atom": -2.692, "band_gap_eV": 1.43, "least_direct_gap_eV": 1.43, "magnetic_order": "none"}, "notes_on_the_results": {"notes": ["Relaxed YbCl₂: space group Pbca, 24 atoms in the primitive cell, 24.28 Å³ per atom, 5.56 g/cm³", "Neighbours: Yb has 7 Cl at 2.73 to 2.85 Å. Cl1 has 4 Yb at 2.80 to 2.85 Å. Cl2 has 3 Yb (1 at 2.73, 1 at 2.75 and 1 at 2.83 Å).", "DFT ends in this structure both from the starting structure and from a learned potential's guess.", "Formation energy: −2.692 eV per atom, from fcc Yb (space group Fm-3m) and Cl₂ molecules.", "Magnetism: no moments survive from a start with parallel spins.", "Band gap (r²SCAN+D3): 1.43 eV, direct, at Γ. The valence bands are as high at the zone-boundary point k = (0.5, 0, 0), to within 0.01 eV. But r²SCAN puts ytterbium's filled 4f states too high, so the real gap may be much wider. Here k is in the reciprocal axes of the conventional cell."], "on_the_method": {"caveats": ["The valence bands are as high at the zone-boundary point k = (0.5, 0, 0), to within 0.01 eV. But r²SCAN puts ytterbium's filled 4f states too high, so the real gap may be much wider."]}}, "run_times": {"this_calculation": ["r²SCAN+D3 single point, 2 runs (24 atoms, 18 k-points, spin-polarised): 96 s to 1.7 min each on 4 vCPUs (AMD EPYC).", "r²SCAN+D3 single point (24 atoms, 64 k-points): 17 s on 16 vCPUs (Intel Xeon).", "r²SCAN+D3 relaxation, 2 runs (24 atoms, 18 k-points): 32 s (6 steps) and 39 s (4 steps) on 16 vCPUs (AMD EPYC).", "r²SCAN+D3 single point with band energies, 2 runs (24 atoms, 18 k-points): 10 s (bands at 22 k-points) and 18 s (bands at 48 k-points) on 16 vCPUs (AMD EPYC).", "s-dftd3, D3 dispersion energies at several volumes (24 atoms): 1 s on 4 vCPUs (AMD EPYC).", "Together these used 44 vCPU-minutes."]}}